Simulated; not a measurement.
{"material": "Nb₃Ga on 3C-SiC(001)", "family": "contacts to silicon carbide", "design": {"semiconductor": "3C-SiC", "face": "(001)", "contact": "Nb3Ga"}, "name": "Nb₃Ga on 3C-SiC(001)", "semiconductor": "3C-SiC", "semiconductor_face": "(001)", "contact": "Nb3Ga", "contact_structure": "relaxed from COD 1522559", "contact_space_group": "Pm-3n", "spin": "none, so any magnetic order is left out", "terminating_element": null, "segregated_element": null, "method": "Periodic cells of alternating semiconductor and contact, each with two interfaces and its own orientation of the contact, which takes the strain. The learned potential PET-MAD chose each cell's endings and arrangement. Our DFT code then relaxed all but the semiconductor's middle in r²SCAN (PAW, 480 eV). A barrier joins r²SCAN's Fermi level to the bulk's HSE06 band edges through the electrostatic potential in that middle, with spin–orbit coupling in the valence edge. It and the interface energy are means of the cell's two interfaces. The interface energy is against the bulk semiconductor and the strained contact, whose strain energy is the learned potential's, at the chemical potentials given, which are in the middle of any range that is left free, and against the pure element for any added atoms. That with no reservoir has each cell at the potentials that favour it least, of those that the two crystals allow. A relaxation has settled once its forces are under 0.12 eV/Å and the next step promises under 0.03 eV, or once they are under 0.35 eV/Å and two steps have gained under 0.03 eV.", "check_against_measurements": {"summary": "This method failed its comparison with measurements on such contacts. Against 8 published barriers of cleanly laid or reacted contacts on bare 6H-SiC, it was 0.39 eV off (root mean square), and 0.18 eV too high on average. Seven more, on oxygen-covered 3C-SiC, were 0.71 eV too low. Over all 15, the difference between two contacts was 0.51 eV off, which is worse than the 0.41 eV of predicting none, and had the right sign in only 12 of 23 pairs that differ by 0.2 eV or more. Most compounds, and interface energies, are unchecked. The calculated gaps are 0.11 to 0.14 eV under the measured ones in Hara's thesis (Kyoto University). So these values are this method's, and aren't known to be a real contact's.", "properties": {}}, "notes": ["with one cell, the barrier is that of the arrangement found, and another search could give a different one", "every interface is clean and at 0 K; the search lets the outer 3 to 4 Å of each crystal mix, which for a reactive metal can take up most or all of the contact, as that may be only 11 Å thick", "the search is short and can miss the lowest arrangement, and the barriers have no image lowering or band bending", "the k-mesh is shifted to leave out the zone's centre, so states at a band's very edge aren't sampled; a negative barrier means that the Fermi level lies in the band, and its size is rough", "VASP supplied the band edges' small steps from the k-mesh to the true extrema, and the spin–orbit shift"], "electron_barrier_eV": 0.6, "hole_barrier_eV": 1.63, "hse06_band_gap_eV": 2.22, "interface_energy_J_per_m2": 1.68, "interface_energy_with_no_reservoir_J_per_m2": 1.92, "values_are": "means over the cells", "cells_without_a_result": 0, "barrier_standard_error_eV": 0.27, "barrier_standard_error_is": "from the 0.27 eV by which such a contact's cells usually scatter", "chemical_potentials_against_the_elements_eV": {"Si": -0.36, "C": -0.36, "Nb": -0.16, "Ga": -0.47}, "cells": [{"contact_face": "(100)", "contact_strains_percent": [-5.7, -5.7], "area_angstrom2": 47.4, "formula": "C50Ga12Nb38Si53", "electron_barrier_eV": 0.6, "hole_barrier_eV": 1.63, "interface_energy_J_per_m2": 1.68, "k_mesh": [4, 4, 1], "largest_force_eV_per_angstrom": 0.047, "relaxation_settled": true, "thickest_mixed_layer_angstrom": 0.0, "contact_atoms": 50, "contact_atoms_over_3.6_angstrom_from_the_semiconductors": 34, "structure_from_the_learned_potential": {"lattice_angstrom": [[3.079, 6.157, 0.0], [-6.157, 3.079, 0.0], [-1.526, 1.543, 40.019]], "species": ["Nb", "Nb", "Nb", "Nb", "Ga", "Ga", "Nb", "Nb", "Nb", "Nb", "Si", "Si", "Si", "Si", "C", "C", "C", "C", "C", "Si", "Si", "Si", "Si", "Si", "C", "C", "C", "C", "C", "Si", "Si", "Si", "Si", "Si", "C", "C", "C", "C", "C", "Si", "Si", "Si", "Si", "Si", "C", "C", "C", "C", "C", "Si", "Si", "Si", "Si", "Si", "C", "C", "C", "C", "C", "Si", "Si", "Si", "Si", "Si", "C", "C", "C", "C", "C", "Si", "Si", "Si", "Si", "Si", "C", "C", "C", "C", "C", "Si", "Si", "Si", "Si", "Si", "C", "C", "C", "C", "C", "Si", "Si", "Si", "Si", "Si", "C", "C", "C", "C", "C", "Si", "Si", "Si", "Si", "Si", "C", "C", "C", "C", "C", "Si", "Si", "Si", "Si", "Nb", "Nb", "Ga", "Nb", "Ga", "Nb", "Nb", "Nb", "Nb", "Nb", "Ga", "Ga", "Nb", "Nb", "Nb", "Nb", "Nb", "Nb", "Nb", "Nb", "Ga", "Ga", "Nb", "Nb", "Nb", "Nb", "Ga", "Ga", "Nb", "Nb", "Nb", "Nb", "Nb", "Nb", "Nb", "Nb", "Ga", "Ga", "Nb", "Nb"], "cartesian_positions_angstrom": [[-0.003, 3.078, -14.052], [-1.543, 7.697, -13.998], [-1.952, 1.197, -12.801], [1.946, 4.957, -12.802], [-0.745, 5.389, -12.779], [-5.417, 3.848, -12.773], [-3.456, 5.797, -12.743], [-2.711, 3.438, -12.739], [-0.006, 3.082, -11.238], [-1.539, 7.703, -10.895], [-4.353, 4.516, -10.375], [-1.807, 4.732, -10.379], [1.858, 4.685, -10.266], [-1.866, 1.478, -10.264], [-1.552, 6.202, -9.276], [1.506, 3.078, -9.278], [-4.607, 3.043, -9.277], [-1.506, 3.086, -9.28], [1.538, 6.16, -9.164], [-3.076, 6.176, -8.196], [-3.08, 3.071, -8.196], [-0.033, 6.149, -8.171], [-6.126, 3.094, -8.172], [-0.0, 3.083, -8.143], [-3.079, 4.622, -7.099], [-0.002, 7.699, -7.086], [-3.076, 7.702, -7.085], [-0.011, 4.618, -7.069], [0.01, 1.547, -7.07], [-1.54, 1.539, -5.992], [1.54, 4.623, -5.991], [-1.539, 7.699, -5.99], [-1.55, 4.616, -5.989], [-4.608, 4.623, -5.99], [-4.618, 3.082, -4.901], [1.542, 3.084, -4.9], [1.539, 6.16, -4.901], [-1.543, 3.077, -4.899], [-1.54, 6.157, -4.901], [0.0, 6.157, -3.81], [-3.079, 3.079, -3.81], [-3.079, 6.157, -3.81], [0.0, 0.0, -3.81], [0.0, 3.079, -3.81], [-3.079, 1.539, -2.721], [-3.079, 4.618, -2.721], [-3.079, 7.696, -2.721], [0.0, 1.539, -2.721], [0.0, 4.618, -2.721], [1.539, 4.618, -1.633], [-1.539, 1.539, -1.633], [-1.539, 4.618, -1.633], [-1.539, 7.696, -1.633], [-4.618, 4.618, -1.633], [1.539, 6.157, -0.544], [-1.539, 3.079, -0.544], [-1.539, 6.157, -0.544], [-4.618, 3.079, -0.544], [1.539, 3.079, -0.544], [-3.079, 6.157, 0.544], [0.0, 0.0, 0.544], [0.0, 3.079, 0.544], [0.0, 6.157, 0.544], [-3.079, 3.079, 0.544], [-3.079, 7.696, 1.633], [0.0, 1.539, 1.633], [0.0, 4.618, 1.633], [-3.079, 1.539, 1.633], [-3.079, 4.618, 1.633], [-1.539, 4.618, 2.721], [-1.539, 7.696, 2.721], [-4.618, 4.618, 2.721], [1.539, 4.618, 2.721], [-1.539, 1.539, 2.721], [-1.539, 6.157, 3.81], [-4.618, 3.079, 3.81], [1.539, 3.079, 3.81], [1.539, 6.157, 3.81], [-1.539, 3.079, 3.81], [-0.001, 3.079, 4.899], [0.001, 6.155, 4.9], [-3.079, 3.076, 4.9], [-3.077, 6.155, 4.899], [0.0, -0.002, 4.902], [-3.076, 7.691, 5.99], [0.0, 7.694, 5.991], [-3.079, 4.616, 5.99], [0.001, 4.616, 5.991], [-0.002, 1.542, 5.989], [1.542, 4.605, 7.08], [-1.539, 4.614, 7.082], [-4.62, 4.622, 7.079], [-1.541, 1.536, 7.081], [-1.536, 7.691, 7.082], [1.544, 6.144, 8.161], [-4.622, 3.084, 8.16], [-1.542, 3.075, 8.176], [-1.537, 6.151, 8.176], [-4.618, 6.152, 8.186], [-3.078, 9.229, 9.233], [0.014, 6.122, 9.262], [-3.091, 3.104, 9.264], [-0.012, 3.075, 9.283], [-3.066, 6.148, 9.284], [-0.0, 7.691, 10.257], [0.004, 1.5, 10.369], [-0.038, 4.6, 10.363], [-3.083, 7.721, 10.369], [-3.037, 4.624, 10.366], [-1.477, 7.36, 11.354], [-1.603, 1.859, 11.354], [-4.51, 4.883, 11.462], [1.433, 4.338, 11.466], [-1.53, 4.617, 11.978], [-6.153, 3.074, 12.325], [-3.843, 3.82, 13.863], [0.368, 2.702, 13.827], [0.777, 5.413, 13.864], [-3.432, 6.53, 13.832], [-1.872, 1.948, 13.892], [-1.192, 7.282, 13.895], [-1.534, 4.618, 15.087], [-6.149, 3.077, 15.142], [-2.302, 6.92, 16.504], [-0.759, 2.312, 16.501], [-4.218, 4.981, 16.469], [0.402, 6.519, 16.551], [-3.464, 2.714, 16.552], [1.155, 4.251, 16.464], [-6.148, 3.077, 17.83], [-1.53, 4.616, 17.822], [-1.177, 7.3, 19.201], [0.366, 2.683, 19.185], [-3.84, 3.845, 19.208], [0.781, 5.385, 19.208], [-1.886, 1.931, 19.207], [-3.43, 6.547, 19.19], [-6.147, 3.079, 20.57], [-1.53, 4.619, 20.54], [-2.299, 6.924, 21.899], [-0.76, 2.31, 21.9], [-4.216, 4.978, 21.917], [0.404, 6.513, 21.906], [-3.465, 2.722, 21.902], [1.155, 4.258, 21.922], [-6.146, 3.079, 23.286], [-1.528, 4.619, 23.278], [-1.168, 7.302, 24.552], [0.372, 2.686, 24.637], [-3.841, 3.849, 24.604], [0.785, 5.384, 24.605], [-1.892, 1.93, 24.561], [-3.433, 6.547, 24.638]]}, "structure_relaxed_in_r2scan": {"lattice_angstrom": [[3.079, 6.157, 0.0], [-6.157, 3.079, 0.0], [-1.536, 1.541, 40.076]], "species": ["Nb", "Nb", "Nb", "Nb", "Ga", "Ga", "Nb", "Nb", "Nb", "Nb", "Si", "Si", "Si", "Si", "C", "C", "C", "C", "C", "Si", "Si", "Si", "Si", "Si", "C", "C", "C", "C", "C", "Si", "Si", "Si", "Si", "Si", "C", "C", "C", "C", "C", "Si", "Si", "Si", "Si", "Si", "C", "C", "C", "C", "C", "Si", "Si", "Si", "Si", "Si", "C", "C", "C", "C", "C", "Si", "Si", "Si", "Si", "Si", "C", "C", "C", "C", "C", "Si", "Si", "Si", "Si", "Si", "C", "C", "C", "C", "C", "Si", "Si", "Si", "Si", "Si", "C", "C", "C", "C", "C", "Si", "Si", "Si", "Si", "Si", "C", "C", "C", "C", "C", "Si", "Si", "Si", "Si", "Si", "C", "C", "C", "C", "C", "Si", "Si", "Si", "Si", "Nb", "Nb", "Ga", "Nb", "Ga", "Nb", "Nb", "Nb", "Nb", "Nb", "Ga", "Ga", "Nb", "Nb", "Nb", "Nb", "Nb", "Nb", "Nb", "Nb", "Ga", "Ga", "Nb", "Nb", "Nb", "Nb", "Ga", "Ga", "Nb", "Nb", "Nb", "Nb", "Nb", "Nb", "Nb", "Nb", "Ga", "Ga", "Nb", "Nb"], "cartesian_positions_angstrom": [[0.002, 3.078, -14.011], [-1.537, 7.696, -13.922], [-1.97, 1.224, -12.812], [1.975, 4.932, -12.812], [-0.728, 5.366, -12.772], [-5.426, 3.868, -12.772], [-3.448, 5.794, -12.648], [-2.704, 3.44, -12.654], [0.001, 3.079, -11.201], [-1.538, 7.696, -10.931], [-4.35, 4.522, -10.325], [-1.806, 4.716, -10.326], [1.853, 4.708, -10.27], [-1.854, 1.451, -10.27], [-1.528, 6.186, -9.269], [1.515, 3.088, -9.282], [-4.628, 3.051, -9.27], [-1.514, 3.071, -9.283], [1.54, 6.158, -9.148], [-3.061, 6.176, -8.192], [-3.095, 3.061, -8.192], [-0.021, 6.144, -8.157], [-6.135, 3.093, -8.157], [0.0, 3.081, -8.137], [-3.079, 4.618, -7.099], [-0.002, 7.697, -7.078], [-3.076, 7.697, -7.078], [-0.007, 4.613, -7.064], [0.008, 1.548, -7.065], [-1.542, 1.54, -5.987], [1.543, 4.618, -5.987], [-1.539, 7.697, -5.987], [-1.548, 4.615, -5.989], [-4.609, 4.622, -5.988], [-4.618, 3.08, -4.899], [1.543, 3.079, -4.897], [1.539, 6.158, -4.9], [-1.543, 3.079, -4.898], [-1.539, 6.156, -4.9], [0.0, 6.157, -3.81], [-3.079, 3.079, -3.81], [-3.079, 6.157, -3.81], [0.0, 0.0, -3.81], [0.0, 3.079, -3.81], [-3.079, 1.539, -2.721], [-3.079, 4.618, -2.721], [-3.079, 7.696, -2.721], [0.0, 1.539, -2.721], [0.0, 4.618, -2.721], [1.539, 4.618, -1.633], [-1.539, 1.539, -1.633], [-1.539, 4.618, -1.633], [-1.539, 7.696, -1.633], [-4.618, 4.618, -1.633], [1.539, 6.157, -0.544], [-1.539, 3.079, -0.544], [-1.539, 6.157, -0.544], [-4.618, 3.079, -0.544], [1.539, 3.079, -0.544], [-3.079, 6.157, 0.544], [0.0, 0.0, 0.544], [0.0, 3.079, 0.544], [0.0, 6.157, 0.544], [-3.079, 3.079, 0.544], [-3.079, 7.696, 1.633], [0.0, 1.539, 1.633], [0.0, 4.618, 1.633], [-3.079, 1.539, 1.633], [-3.079, 4.618, 1.633], [-1.539, 4.618, 2.721], [-1.539, 7.696, 2.721], [-4.618, 4.618, 2.721], [1.539, 4.618, 2.721], [-1.539, 1.539, 2.721], [-1.539, 6.157, 3.81], [-4.618, 3.079, 3.81], [1.539, 3.079, 3.81], [1.539, 6.157, 3.81], [-1.539, 3.079, 3.81], [-0.0, 3.082, 4.897], [0.001, 6.159, 4.9], [-3.08, 3.078, 4.9], [-3.078, 6.154, 4.898], [0.0, -0.001, 4.9], [-3.079, 7.69, 5.987], [0.001, 7.697, 5.992], [-3.08, 4.616, 5.99], [0.001, 4.62, 5.989], [-0.001, 1.545, 5.985], [1.542, 4.609, 7.079], [-1.539, 4.618, 7.078], [-4.622, 4.627, 7.078], [-1.537, 1.543, 7.078], [-1.541, 7.692, 7.078], [1.547, 6.15, 8.156], [-4.624, 3.086, 8.155], [-1.54, 3.081, 8.17], [-1.54, 6.154, 8.169], [-4.618, 6.157, 8.189], [-3.078, 9.236, 9.229], [0.014, 6.136, 9.248], [-3.093, 3.101, 9.249], [-0.018, 3.097, 9.283], [-3.06, 6.141, 9.284], [0.0, 7.696, 10.239], [-0.01, 1.516, 10.374], [-0.028, 4.629, 10.361], [-3.07, 7.721, 10.375], [-3.051, 4.608, 10.362], [-1.45, 7.382, 11.362], [-1.629, 1.853, 11.362], [-4.522, 4.886, 11.416], [1.441, 4.352, 11.418], [-1.538, 4.619, 12.024], [-6.156, 3.079, 12.293], [-3.866, 3.811, 13.863], [0.367, 2.709, 13.74], [0.794, 5.43, 13.863], [-3.437, 6.532, 13.745], [-1.85, 1.975, 13.904], [-1.22, 7.266, 13.904], [-1.536, 4.62, 15.013], [-6.154, 3.081, 15.102], [-2.312, 6.93, 16.533], [-0.759, 2.31, 16.533], [-4.216, 4.976, 16.438], [0.396, 6.514, 16.527], [-3.466, 2.725, 16.526], [1.145, 4.263, 16.437], [-6.153, 3.08, 17.86], [-1.535, 4.62, 17.817], [-1.192, 7.301, 19.22], [0.366, 2.687, 19.214], [-3.84, 3.851, 19.232], [0.771, 5.387, 19.232], [-1.878, 1.937, 19.22], [-3.435, 6.552, 19.212], [-6.153, 3.08, 20.594], [-1.534, 4.619, 20.572], [-2.305, 6.931, 21.934], [-0.763, 2.307, 21.934], [-4.22, 4.98, 21.953], [0.402, 6.502, 21.945], [-3.469, 2.737, 21.947], [1.151, 4.257, 21.953], [-6.151, 3.08, 23.349], [-1.533, 4.619, 23.307], [-1.179, 7.305, 24.641], [0.362, 2.682, 24.73], [-3.842, 3.856, 24.634], [0.774, 5.382, 24.634], [-1.889, 1.932, 24.638], [-3.43, 6.556, 24.728]]}}], "notes_on_the_results": {"notes": ["the search could add or remove atoms at the chemical potentials given, as if from a reservoir, and the interface energy includes what that gained; had the two crystals been their only source, with pure elements left over, the same cells would give 1.92 J/m², or less if those elements reacted in turn"]}, "run_times": ["structure search with the learned potential PET-MAD (153 atoms): 961 s on 16 vCPUs (AMD EPYC).", "r²SCAN relaxation in our DFT code (153 atoms): 219 s on 16 vCPUs (AMD EPYC).", "r²SCAN single point in our DFT code (153 atoms): 406 s on 16 vCPUs (AMD EPYC)."]}